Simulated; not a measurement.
{"title": "SiH₂Cl* → SiH* + HCl(g), at the two atoms of one dimer (Si–SiH₂Cl and Si–H) on otherwise H-covered Si(001)-2×1", "sort": "elimination from an adsorbed fragment", "process": "epitaxy on Si from the vapour, or its doping, pretreatment or contamination", "equation": "SiH₂Cl* → SiH* + HCl(g)", "surface": "H-covered Si(001)-2×1: rows of dimers, eight to a cell. Each dangling bond bears H, except at the reacting site. The site is the two atoms of one dimer (Si and Si), of which the first bears SiH₂Cl and the second H. In the equation, * marks a group on the surface.", "series": [{"series": "elimination from an adsorbed fragment, as the reaction changes (crystal: Si; face: (001)-2×1; cover of the other sites: H; site: the two atoms of one dimer)", "what_changes": "the reaction", "here": "SiH₂Cl* → SiH* + HCl(g), at the two atoms of one dimer (Si–SiH₂Cl and Si–H)"}, {"series": "elimination from an adsorbed fragment, as the crystal changes (reaction: SiH₂Cl* → SiH* + HCl(g); face: (001)-2×1; cover of the other sites: H; site: the two atoms of one dimer)", "what_changes": "the crystal", "here": "Si, at the two atoms of one dimer (Si–SiH₂Cl and Si–H)"}, {"series": "elimination from an adsorbed fragment, as the face changes (reaction: SiH₂Cl* → SiH* + HCl(g); crystal: Si; cover of the other sites: H)", "what_changes": "the face", "here": "(001)-2×1, at the two atoms of one dimer (Si–SiH₂Cl and Si–H)"}, {"series": "elimination from an adsorbed fragment, as the site's atoms change (reaction: SiH₂Cl* → SiH* + HCl(g); crystal: Si; face: (001)-2×1; cover of the other sites: H; site: the two atoms of one dimer)", "what_changes": "the site's atoms", "here": "at the two atoms of one dimer (Si–SiH₂Cl and Si–H)"}], "method": {"slab": "The slab has 7 atomic layers, and was built at the bulk's r²SCAN+rVV10 lattice constants. Its lowest two layers are held, as is the underside's ending of H. The top's reconstruction and cover were chosen, and weren't tested against others. For this record DFT relaxed all but the 64 held atoms of the slab's 163 (Si₁₁₃H₄₉Cl), in a periodic cell of 15.37 by 15.37 Å at 90° (2.36 nm²) that is 25 Å high.", "dft": "Plane-wave PAW DFT in our DFT code, with a cutoff of 510 eV (around which the plane waves fade out), the single k-point (0.25, 0.25), Gaussian smearing of 0.02 eV and a dipole correction. Each gas is one molecule in a box, at the same cutoff. Structures were converged on r²SCAN+rVV10's own forces, to 0.03 eV/Å unless a doubt says otherwise, by our optimiser, in which a learned potential only chooses the next point. Each energy is then a single point with a search for lower electronic states, magnetic ones included. The values in HSE06-D3(BJ), rev-vdW-DF2, RPBE and ωB97M-V are such single points on r²SCAN+rVV10's structures, and not those methods' own minima or saddles. RPBE has no dispersion term, so can put a state that dispersion binds, as it does a large adsorbed molecule, far too high.", "search": "Paths were searched with the potential PET-MAD (PET-MAD-S 1.6, learned from r²SCAN without spin), with D3(BJ) added. From 1 choice of reacting atoms it relaxed 105 poses with the bonds half made, tried to climb from 12 of them to saddles, and drove the bonds from 10 other starts, and found 22 paths, repeats included. 4 of the lowest paths were then tried in DFT. The record gives one that runs downhill from the gas if there is one, and otherwise the lowest, preferring those without side reactions. Each saddle has a negative curvature in DFT, and was followed down on both sides. A lower path, or another reaction altogether, may exist.", "clusters": "A value “on a cluster” is the slab's in ωB97M-V, plus the named method's less ωB97M-V's on H13ClSi6, which is cut from each structure around the reacting atoms, with H on its 10 cut bonds. A gas is its own cluster. Those runs are our DFT code's, all-electron and scalar-relativistic, with the functionals in x2c-TZVPPall with added diffuse functions, and with no counterpoise correction. CCSD(T) is on restricted Hartree–Fock orbitals, with a frozen core and frozen natural orbitals, in x2c-TZVPPall, and MP2 adds the step to x2c-QZVPPall with diffuse functions, without extrapolating. Whatever the cluster leaves out, such as most of a molecule's binding by dispersion, stays the hybrid's. As a test of the cut, the change from r²SCAN+rVV10 to ωB97M-V in the barrier differs by 0.01 eV between cluster and slab, or 0% of that value.", "zero_point_terms": "They are harmonic, from the vibrations of 6 atoms at and around the reacting bonds, with all the others held. Each is for r²SCAN+rVV10's own states, and needn't suit a method whose value is between others.", "warnings": "The optimiser's points go through the program's interface for dynamics, which can warn of a trajectory's energy whenever the search jumps to an unrelated structure. A real change of electronic state at a given structure shows against its single point, and is then listed as a doubt."}, "known_errors": ["This sort of step hasn't been checked against measurements. Where 17 of our saddles' energies from the gas were set against experiments, mostly for small molecules on silicon and metals, r²SCAN+rVV10 was off by 0.38 eV on average (70% of their mean size), and too low in 16. On the same structures the error was 0.30 eV (55%) in rev-vdW-DF2, 0.28 eV (51%) in RPBE.", "In 94 random steps of this kind, a second search with two to four times the tries found a path more than 0.1 eV lower, or one with no barrier, in 6, where barriers averaged 1.0 eV. Six slower ones hadn't ended, and neither search can find a mechanism that wasn't among its routes.", "On our structures, mostly of non-metals, VASP's single points repeated 133 of r²SCAN+rVV10's barriers to 0.008 eV on average (1% of their mean size), and 159 reaction energies to 0.012 eV (1%). A finer k-mesh moved such values by under 0.01 eV on average (under 1%), and by 0.17 eV at most.", "Energies are electronic ones, extrapolated to no smearing, with no zero-point, thermal or entropy terms and no spin–orbit coupling. They hold for this slab and coverage, and the slab's size wasn't varied for this case."], "reacting_bonds": {"site_and_mechanism": "the group's Cl leaves with one of its own H atoms", "bonds_to_form": ["Cl161–H162"], "bonds_to_break": ["Si160–Cl161", "Si160–H162"]}, "outcome": "One saddle was found on the path.", "values": [{"quantity": "barrier", "definition": "The energy of the saddle less that of the path's start.", "eV": {"r²SCAN+rVV10": 2.9, "CCSD(T) on a cluster": 3.17, "HSE06-D3(BJ)": 2.91, "rev-vdW-DF2": 2.66, "RPBE": 2.75, "ωB97M-V": 3.16}, "agreement": "The slab's 4 methods with dispersion span 0.50 eV, or 17% of r²SCAN+rVV10's value.", "zero_point_term_to_add_eV": {"r²SCAN+rVV10": -0.14}}, {"quantity": "reverse barrier", "definition": "The energy of the saddle less that of the path's end.", "eV": {"r²SCAN+rVV10": 0.26, "CCSD(T) on a cluster": 0.45, "HSE06-D3(BJ)": 0.38, "rev-vdW-DF2": 0.23, "RPBE": 0.11, "ωB97M-V": 0.46}, "agreement": "The slab's 4 methods with dispersion span 0.23 eV, or 88% of r²SCAN+rVV10's value.", "zero_point_term_to_add_eV": {"r²SCAN+rVV10": -0.05}}, {"quantity": "reaction energy", "definition": "The energy of the products apart less that of the surface before the step. It's negative where the step releases energy. The surface after was relaxed from this path's end, and may not be in its lowest form.", "eV": {"r²SCAN+rVV10": 2.86, "CCSD(T) on a cluster": 2.88, "HSE06-D3(BJ)": 2.78, "rev-vdW-DF2": 2.63, "RPBE": 2.53, "ωB97M-V": 2.85}, "agreement": "The slab's 4 methods with dispersion agree on the sign, and span 0.23 eV, or 8% of r²SCAN+rVV10's value. RPBE, without dispersion, has the same sign as r²SCAN+rVV10.", "zero_point_term_to_add_eV": {"r²SCAN+rVV10": -0.11}}, {"quantity": "reaction energy before anything leaves", "definition": "The energy of the path's end less that of the surface before the step.", "eV": {"r²SCAN+rVV10": 2.61, "CCSD(T) on a cluster": 2.69, "HSE06-D3(BJ)": 2.49, "rev-vdW-DF2": 2.41, "RPBE": 2.64, "ωB97M-V": 2.66}, "agreement": "The slab's 4 methods with dispersion agree on the sign, and span 0.25 eV, or 10% of r²SCAN+rVV10's value. RPBE, without dispersion, has the same sign as r²SCAN+rVV10.", "zero_point_term_to_add_eV": {"r²SCAN+rVV10": -0.09}}, {"quantity": "desorption energy of what leaves", "definition": "The energy of the products apart less that of the path's end. It includes the surface's relaxation afterwards, and no barrier to it was searched for.", "eV": {"r²SCAN+rVV10": 0.25, "CCSD(T) on a cluster": 0.19, "HSE06-D3(BJ)": 0.28, "rev-vdW-DF2": 0.23, "RPBE": -0.12, "ωB97M-V": 0.19}, "agreement": "The slab's 4 methods with dispersion agree on the sign, and span 0.09 eV, or 36% of r²SCAN+rVV10's value. RPBE, without dispersion, has the opposite sign to r²SCAN+rVV10.", "zero_point_term_to_add_eV": {"r²SCAN+rVV10": -0.02}}], "rate_constants": {"about": "log₁₀ of rates in s⁻¹ over one saddle at one site, by harmonic transition-state theory. Each takes its method's energies, and r²SCAN+rVV10's quantum vibrations of the atoms that the zero-point terms cover, with those under 50 cm⁻¹ raised to that. The spread is that of the methods with dispersion. It isn't the whole error, since tunnelling, other paths, anharmonic motion and the other atoms' entropy are left out. None is given where a barrier is too low for the theory, or from a molecule that the method binds by under 3kT. They haven't been checked against measurements, and aren't rates of growth or etching.", "tables": [{"of": "From the path's start over the saddle.", "rates": [{"celsius": 400, "log10_per_second": {"r²SCAN+rVV10": -7.3, "CCSD(T) on a cluster": -9.3, "HSE06-D3(BJ)": -7.3, "rev-vdW-DF2": -5.5, "RPBE": -6.2, "ωB97M-V": -9.2}, "spread_in_decades": 3.8}, {"celsius": 600, "log10_per_second": {"r²SCAN+rVV10": -2.4, "CCSD(T) on a cluster": -4.0, "HSE06-D3(BJ)": -2.5, "rev-vdW-DF2": -1.1, "RPBE": -1.6, "ωB97M-V": -3.9}, "spread_in_decades": 2.9}, {"celsius": 800, "log10_per_second": {"r²SCAN+rVV10": 0.6, "CCSD(T) on a cluster": -0.6, "HSE06-D3(BJ)": 0.6, "rev-vdW-DF2": 1.7, "RPBE": 1.3, "ωB97M-V": -0.6}, "spread_in_decades": 2.3}, {"celsius": 1000, "log10_per_second": {"r²SCAN+rVV10": 2.7, "CCSD(T) on a cluster": 1.7, "HSE06-D3(BJ)": 2.7, "rev-vdW-DF2": 3.7, "RPBE": 3.3, "ωB97M-V": 1.7}, "spread_in_decades": 2.0}]}, {"of": "Backwards from the path's end over the saddle. The molecule can desorb instead, so this doesn't rank gases by how readily they react.", "rates": [{"celsius": 400, "log10_per_second": {"r²SCAN+rVV10": 11.0, "CCSD(T) on a cluster": null, "HSE06-D3(BJ)": 10.1, "rev-vdW-DF2": 11.2, "RPBE": null, "ωB97M-V": null}}, {"celsius": 600, "log10_per_second": {"r²SCAN+rVV10": null, "CCSD(T) on a cluster": null, "HSE06-D3(BJ)": 10.6, "rev-vdW-DF2": null, "RPBE": null, "ωB97M-V": null}}]}]}, "notes": ["HSE06-D3(BJ)'s values are less sure, since the program warned of the saddle (dispersion reference change)."], "states": {"about": "All of these are r²SCAN+rVV10's, unless a key names another method. An atom's number is its place in the cell, and a bonded neighbour is any atom within about 1.3 times the sum of the covalent radii, which at a saddle can be a mere contact. Energies count from the surface before the step, with any arriving gas far away. An imaginary wavenumber is from DFT's curvature along a direction that the optimiser's model gave, so its size is a lower limit. Stiff vibrations are the harmonic ones above 1300 cm⁻¹, of the atoms around the reacting bonds alone. Bader's charges are left out where their basins were doubtful, and on a slab with covalent bonds between like atoms, where their signs can mislead. Löwdin's are on another scale, and are too positive by the electrons that their orbitals miss, as their mean shows. A slab's gap and edges are those of the whole thin slab at its k-points, surface states and underside included, so they aren't the material's own. Those points omit Γ, so they can overstate even the slab's gap, and serve only to compare states. Where a molecule has no bound empty level, its LUMO is a state of its box. The dipole is the whole cell's, and is positive where its positive end is on top.", "in_order": [{"state": "the surface before the step", "is": "a minimum", "energy_eV": 0.0, "lengths_Å": {"Cl161–H162": 2.88, "Si160–Cl161": 2.06, "Si160–H162": 1.48}, "stiff_vibrations_per_cm": [2198, 2208], "bonded_neighbours_Å": {"Si160": "H163 1.48, H162 1.48, Cl161 2.06, Si11 2.34", "Cl161": "Si160 2.06", "H162": "Si160 1.48"}, "loewdin_charges_e": {"Si160": 0.63, "Cl161": -0.25, "H162": -0.08, "mean of all atoms": 0.04}, "gap_eV": {"r²SCAN+rVV10": 1.97, "HSE06-D3(BJ)": 2.43}, "band_edges_from_the_vacuum_eV": {"r²SCAN+rVV10": {"highest_filled": -5.51, "lowest_empty": -3.54}, "HSE06-D3(BJ)": {"highest_filled": -5.77, "lowest_empty": -3.34}}, "dipole_e_Å": 0.02}, {"state": "the path's start", "is": "a minimum", "energy_eV": -0.03, "lengths_Å": {"Cl161–H162": 2.89, "Si160–Cl161": 2.06, "Si160–H162": 1.48}, "stiff_vibrations_per_cm": [2203, 2215], "bonded_neighbours_Å": {"Si160": "H163 1.48, H162 1.48, Cl161 2.06, Si11 2.33", "Cl161": "Si160 2.06", "H162": "Si160 1.48"}, "loewdin_charges_e": {"Si160": 0.64, "Cl161": -0.26, "H162": -0.08, "mean of all atoms": 0.04}, "gap_eV": {"r²SCAN+rVV10": 1.97, "HSE06-D3(BJ)": 2.43}, "dipole_e_Å": 0.06}, {"state": "the saddle", "is": "a saddle", "energy_eV": 2.87, "lengths_Å": {"Cl161–H162": 1.49, "Si160–Cl161": 2.76, "Si160–H162": 1.72}, "angles_deg": {"Si160–Cl161–H162": 34, "Si160–H162–Cl161": 118}, "imaginary_wavenumber_per_cm": 374, "stiff_vibrations_per_cm": [1310, 2136], "bonded_neighbours_Å": {"Si160": "H163 1.50, H162 1.72, Si11 2.28", "Cl161": "H162 1.49", "H162": "Cl161 1.49, Si160 1.72"}, "loewdin_charges_e": {"Si160": 0.23, "Cl161": -0.25, "H162": 0.15, "mean of all atoms": 0.04}, "gap_eV": {"r²SCAN+rVV10": 1.8, "HSE06-D3(BJ)": 2.27}, "dipole_e_Å": -0.08}, {"state": "the path's end", "is": "a minimum", "energy_eV": 2.61, "lengths_Å": {"Cl161–H162": 1.31, "Si160–Cl161": 3.65, "Si160–H162": 2.35}, "stiff_vibrations_per_cm": [2061, 2433], "bonded_neighbours_Å": {"Si160": "H163 1.51, Si11 2.27, Si23 2.53", "Cl161": "H162 1.31", "H162": "Cl161 1.31"}, "loewdin_charges_e": {"Si160": 0.01, "Cl161": -0.21, "H162": 0.21, "mean of all atoms": 0.04}, "gap_eV": {"r²SCAN+rVV10": 1.64, "HSE06-D3(BJ)": 2.11}, "dipole_e_Å": 0.0, "other_bonds_since_the_reactants": "Si23–Si160 formed"}, {"state": "the surface after the step", "is": "a minimum", "stiff_vibrations_per_cm": [2027], "bonded_neighbours_Å": {"Si160": "H163 1.52, Si11 2.27, Si23 2.55"}, "loewdin_charges_e": {"Si160": 0.04, "mean of all atoms": 0.04}, "gap_eV": {"r²SCAN+rVV10": 1.73, "HSE06-D3(BJ)": 2.2}, "band_edges_from_the_vacuum_eV": {"r²SCAN+rVV10": {"highest_filled": -5.39, "lowest_empty": -3.66}, "HSE06-D3(BJ)": {"highest_filled": -5.63, "lowest_empty": -3.44}}, "dipole_e_Å": 0.14, "other_bonds_since_the_reactants": "Si23–Si160 formed"}, {"state": "the leaving gas", "is": "a molecule of HCl", "lengths_Å": {"Cl161–H162": 1.28}, "stiff_vibrations_per_cm": [2971], "bonded_neighbours_Å": {"Cl161": "H162 1.28", "H162": "Cl161 1.28"}, "loewdin_charges_e": {"Cl161": -0.19, "H162": 0.28, "mean of all atoms": 0.05}, "homo_lumo_gap_eV": {"r²SCAN+rVV10": 7.77, "HSE06-D3(BJ)": 8.29}}]}, "structures": {"about": "Positions in Å of the reacting groups and the atoms that hold them, with the vacuum along +z. The slab is periodic in its plane, so two bonded atoms may be printed a cell apart. The minima and saddles are r²SCAN+rVV10's.", "the path's start": "Si11 8.41 7.68 14.98; Si23 7.80 5.76 13.75; Si160 7.59 7.44 17.14; Cl161 7.92 9.13 18.28; H162 6.13 7.18 17.13; H163 8.27 6.31 17.82", "the saddle": "Si11 8.45 7.74 14.97; Si23 7.79 5.77 13.77; Si160 7.00 6.87 16.49; Cl161 6.17 8.90 18.16; H162 5.76 7.84 17.20; H163 7.83 6.11 17.48", "the path's end": "Si11 8.53 7.82 15.03; Si23 7.71 5.72 13.87; Si160 7.13 6.48 16.21; Cl161 5.69 9.64 17.33; H162 6.08 8.47 16.88; H163 8.27 5.80 16.95"}, "run_times": ["relaxations with the learned potential PET-MAD and D3(BJ) (163 atoms): 30 s on 8 vCPUs (AMD EPYC).", "search for the step's paths with the learned potential PET-MAD and D3(BJ) (163 atoms): 2,323 s on 16 vCPUs (AMD EPYC).", "r²SCAN+rVV10 relaxation in our DFT code, with the learned potential PET-MAD choosing the steps, 2 runs (161 to 163 atoms): 49 to 82 s each on 16 vCPUs (AMD EPYC, Intel Xeon).", "r²SCAN+rVV10 single point in our DFT code, with a search for lower electronic states, 6 runs (161 to 163 atoms): 89 to 447 s each on 16 vCPUs (AMD EPYC, Intel Xeon).", "r²SCAN+rVV10 search for saddles and their ends in our DFT code, with the learned potential PET-MAD choosing the steps (163 atoms): 1,041 s on 16 vCPUs (AMD EPYC).", "r²SCAN+rVV10 relaxation of a molecule in our DFT code, with the learned potential PET-MAD choosing the steps (2 atoms): 20 s on 8 vCPUs (AMD EPYC).", "r²SCAN+rVV10 single point of a molecule in our DFT code, with a search for lower electronic states (2 atoms): 12 s on 8 vCPUs (AMD EPYC).", "rev-vdW-DF2 single point of a molecule in our DFT code, with a search for lower electronic states (2 atoms): 16 s on 8 vCPUs (AMD EPYC).", "RPBE single point of a molecule in our DFT code, with a search for lower electronic states (2 atoms): 10 s on 8 vCPUs (AMD EPYC).", "HSE06-D3(BJ) single point of a molecule in our DFT code, with a search for lower electronic states (2 atoms): 19 s on 8 vCPUs (AMD EPYC).", "ωB97M-V single point of a molecule in our DFT code, with a search for lower electronic states (2 atoms): 40 s on 8 vCPUs (AMD EPYC).", "rev-vdW-DF2 single point in our DFT code, with a search for lower electronic states (163 atoms): 79 s on 16 vCPUs (AMD EPYC).", "RPBE single point in our DFT code, with a search for lower electronic states (163 atoms): 57 s on 16 vCPUs (AMD EPYC).", "HSE06-D3(BJ) single point in our DFT code, with a search for lower electronic states (163 atoms): 23 s on one H200.", "ωB97M-V single point in our DFT code, with a search for lower electronic states (163 atoms): 63 s on one H200.", "rev-vdW-DF2 single points on 4 structures in our DFT code, with a search for lower electronic states (163 atoms): 378 s on 16 vCPUs (Intel Xeon).", "RPBE single points on 4 structures in our DFT code, with a search for lower electronic states (163 atoms): 243 s on 16 vCPUs (AMD EPYC).", "HSE06-D3(BJ) single points on 4 structures in our DFT code, with a search for lower electronic states (163 atoms): 95 s on one H200.", "ωB97M-V single points on 4 structures in our DFT code, with a search for lower electronic states (163 atoms): 253 s on one H200.", "r²SCAN+rVV10 force constants by finite differences in our DFT code, 5 runs (161 to 163 atoms): 360 to 722 s each on 16 vCPUs (AMD EPYC, AMD EPYC 9755, Intel Xeon).", "r²SCAN+rVV10 force constants by finite differences in our DFT code (2 atoms): 35 s on 8 vCPUs (AMD EPYC).", "single points of a molecule or a capped cluster in HSE06-D3(BJ), ωB97M-V, r²SCAN+rVV10, in a triple-zeta basis, in our DFT code, 6 runs (2 to 20 atoms): 6 to 21 s each on 8 vCPUs (AMD EPYC).", "CCSD(T) of a molecule or a capped cluster in a triple-zeta basis, with MP2 in a quadruple-zeta one, in our DFT code, 5 runs (18 to 20 atoms): 73 to 178 s each on 16 vCPUs (AMD EPYC, Intel Xeon).", "CCSD(T) of a molecule or a capped cluster in a triple-zeta basis, with MP2 in a quadruple-zeta one, in our DFT code (2 atoms): 7 s on 8 vCPUs (AMD EPYC)."]}